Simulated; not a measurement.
{"formula": "ZrMo2O8", "space_group": "C2/m", "property": "Seebeck coefficient against doping and temperature", "of": {"carriers": "electrons"}, "method": {"name": "Boltzmann equation at a constant relaxation time, on HSE06's bands with spin–orbit coupling, as our own script fitted them to its levels and r²SCAN's", "program": "The DFT code and BoltzTraP2 26.3.1", "known_error": "In our only tests with gaps over 1 eV in r²SCAN, on three oxides and TiCoSb, whose gaps reach 2.2 eV, it fell short of all 14 measured coefficients, typically by a third."}, "notes": ["BoltzTraP2 interpolated the bands from 278 k-points that symmetry leaves distinct, and misses further points near the edges by about 1 meV.", "Each mass is that of one parabolic band with as many electrons and the same conductivity or Seebeck coefficient.", "The values without an axis are for grains of all orientations side by side. In so low a symmetry the axes are the conductivity's principal ones, which are found anew at each doping and temperature.", "While one sign of carrier conducts, the coefficient depends on how the relaxation time changes with energy, and not on its length. The second set of values has scattering in proportion to the density of states, which in doped crystals missed measurements by more, nearly always falling short, and sometimes had the wrong sign.", "Doping only moves the Fermi level in the static crystal's bands, which is crude at 10²¹ per cm³. Phonon drag and polarons are left out, and whether the crystal can be so doped or so heated isn't calculated.", "The remaining notes are on the crystal's structure and ground state.", "In a wide-gap oxide of Ti, V, Nb, Ta, Mo or W, the gap in r²SCAN+rVV10 is typically 0 to 15% below the measured edge of absorption, by our tests."], "caution": "The crystal's structure or ground state is in some doubt; see the notes after the results.", "values": {"net_doping_per_cm3": [1e+18, 1e+19, 1e+20, 1e+21], "seebeck_coefficient_microvolt_per_K": {"300 K": [-524, -328, -154, -62], "600 K": [-640, -443, -255, -114], "900 K": [-712, -514, -321, -152]}, "seebeck_coefficient_with_scattering_by_density_of_states_microvolt_per_K": {"300 K": [-460, -266, -95, -11], "600 K": [-555, -358, -170, -38], "900 K": [-618, -420, -228, -68]}, "seebeck_coefficient_by_axis_microvolt_per_K": {"best conducting": {"300 K": [-524, -328, -153, -55], "600 K": [-635, -438, -249, -103], "900 K": [-703, -505, -311, -143]}, "second": {"300 K": [-528, -333, -160, -68], "600 K": [-653, -455, -267, -123], "900 K": [-725, -527, -333, -161]}, "third": {"300 K": [-511, -315, -136, -72], "600 K": [-620, -422, -236, -129], "900 K": [-706, -508, -317, -166]}}, "conductivity_over_relaxation_time_1e18_per_ohm_m_s": {"300 K": [0.027, 0.27, 2.6, 21], "600 K": [0.024, 0.24, 2.4, 20], "900 K": [0.021, 0.21, 2.1, 18]}, "conductivity_over_relaxation_time_by_axis_1e18_per_ohm_m_s": {"best conducting": {"300 K": [0.045, 0.45, 4.3, 33], "600 K": [0.039, 0.39, 3.8, 30], "900 K": [0.033, 0.33, 3.2, 26]}, "second": {"300 K": [0.029, 0.29, 2.9, 27], "600 K": [0.028, 0.28, 2.7, 25], "900 K": [0.025, 0.25, 2.5, 23]}, "third": {"300 K": [0.0081, 0.081, 0.74, 3.8], "600 K": [0.0062, 0.062, 0.58, 4.2], "900 K": [0.005, 0.05, 0.48, 4.1]}}, "fermi_level_above_the_conduction_band_bottom_eV": {"300 K": [-0.09, -0.03, 0.05, 0.21], "600 K": [-0.25, -0.13, 0.0, 0.19], "900 K": [-0.43, -0.25, -0.07, 0.16]}, "conductivity_mass_in_electron_masses": {"300 K": [1.0, 1.0, 1.1, 1.3], "600 K": [1.2, 1.2, 1.2, 1.4], "900 K": [1.3, 1.3, 1.4, 1.6]}, "seebeck_mass_in_electron_masses": {"300 K": [1.3, 1.3, 1.4, 2.1], "600 K": [1.6, 1.6, 1.6, 2.1], "900 K": [1.8, 1.8, 1.9, 2.1]}, "highest_power_factor_over_relaxation_time_1e10_W_per_m_K2_s": {"300 K": 8.1, "600 K": 26, "900 K": 41}, "doping_at_that_power_factor_per_cm3": {"300 K": 1e+21, "600 K": 1e+21, "900 K": 1e+21}, "seebeck_coefficient_at_that_power_factor_microvolt_per_K": {"300 K": -62, "600 K": -114, "900 K": -152}, "with_a_coefficient_of_at_least_100_microvolt_per_K": {"highest_power_factor_over_relaxation_time_1e10_W_per_m_K2_s": {"300 K": 7.1}, "doping_at_that_power_factor_per_cm3": {"300 K": 3e+20}, "seebeck_coefficient_at_that_power_factor_microvolt_per_K": {"300 K": -101}}, "gap_of_these_bands_eV": 4.29}, "structure": {"cell": {"a": 9.713, "b": 6.024, "c": 5.384, "beta": 94.35}, "sites": [["Zr", "2a", 0, 0, 0], ["Mo", "4i", 0.3452, 0, 0.3171], ["O", "4i", 0.1612, 0, 0.2839], ["O", "4i", 0.3882, 0, 0.6324], ["O", "8j", 0.107, 0.2446, 0.8243]], "relaxed_in": "r²SCAN+rVV10", "starting_structure": "a calculated one from the Materials Project"}, "ground_state": {"method": "r²SCAN+rVV10", "program": "dft", "energy_above_hull_meV_per_atom": 26, "magnetic_order": "none"}, "notes_on_the_results": {"notes": ["The bands are r²SCAN's, corrected by a fit to HSE06's own levels at 51 k-points. Near the edges the fit misses a point that is left out of it by about 3 meV, on average.", "The bands have a gap of 4.29 eV, against a gap of 3.32 eV in r²SCAN with spin–orbit coupling.", "Within 0.3 eV of their bottom, the conduction bands have minima at the zone-boundary point k = (0, 0, 0.5) (one valley), at Γ (one valley, 0.11 eV higher), at the zone-boundary point k = (1, 0, 0) (one valley, 0.20 eV higher) and at Γ (one valley, 0.20 eV higher). Here k is in the reciprocal axes of the conventional cell. Valleys with a barrier of under 15 meV between them count as one.", "The highest power factor is sought among the dopings of 10¹⁷ to 10²¹ per cm³ that give the coefficient the carriers' own sign, and leave the Fermi level within 0.5 eV of the gap. At 300, 600 and 900 K it is still rising at one of those limits. At 300 K its coefficient is under 100 μV/K in size, so the carriers' own conduction of heat would leave a poor thermoelectric.", "The remaining notes are on the crystal's structure and ground state.", "The crystal's relaxation moved far from the starting structure.", "The crystal lies 26 meV per atom above another structure of this formula, a measured one (COD 1540280) in space group C2/c."]}, "run_times": {"this_property": ["r²SCAN single point, 2 runs (11 atoms): 4 s (72 k-points) and 11 s (240 k-points) on 4 vCPUs (AMD EPYC).", "r²SCAN single point with band energies (11 atoms, 72 k-points, bands at 123 k-points): 8 s on 16 vCPUs (Intel Xeon).", "r²SCAN single point with band energies (11 atoms, 72 k-points, bands at 19 k-points): 7 s on 4 vCPUs (AMD EPYC).", "r²SCAN+SOC single point with band energies, 7 runs (11 atoms, 72 k-points): from 16 s (bands at 35 k-points) to 65 s (bands at 102 k-points) on 16 vCPUs, summing to 3.7 min.", "Gaussian-process model of a hybrid's correction to the bands, 3 runs: 1 to 2 s each on 4 vCPUs (AMD EPYC), summing to 5 s.", "HSE06+SOC single point with band energies, 2 runs (11 atoms, 3×3×3 k-mesh, light settings): 5.0 min (bands at 23 k-points) and 5.9 min (bands at 18 k-points) on 16 vCPUs (AMD EPYC).", "BoltzTraP2, band interpolation and Boltzmann transport (11 atoms, 12 bands, 278 irreducible k-points): 6 s on 4 vCPUs (AMD EPYC).", "BoltzTraP2, band interpolation and search for valleys (11 atoms, 12 bands, 278 irreducible k-points): 3 s on 4 vCPUs (AMD EPYC).", "Together these used 4.0 vCPU-hours."]}}